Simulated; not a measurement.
{"formula": "Ca3SiO5", "space_group": "R3m", "property": "second-order optical susceptibility", "method": {"name": "r²SCAN perturbation theory to third order, for the electrons at low frequency with the ions held", "program": "The DFT code, with our own scripts for the figures over directions", "known_error": "In our tests on 17 crystals with gaps over 1.5 eV in r²SCAN, a main entry was typically 15% from the one measured with infrared light and at worst 3 times it, in NaNO₂, and small entries were far rougher."}, "notes": ["The response has local fields but no excitons, and keeps r²SCAN's own gap, which is about 3.8 eV on its k-mesh, though a mesh can miss the band edges.", "d is half of χ⁽²⁾, in Voigt's notation with x along a and z along c. Symmetry, and Kleinman's at low frequency, gives the entries that aren't listed, and all change sign in the inverted crystal.", "A powder's d is Kurtz and Perry's root mean square over orientations, which ignores phase matching. The largest d is a size, without its sign.", "Miller's ratio is the powder's d over the cube of the mean linear susceptibility.", "The remaining notes are on the crystal's structure and ground state.", "A crystal with this formula and space group has been made, but this one began from another, predicted structure, and needn't have the same arrangement of atoms.", "The gap in r²SCAN is typically 20 to 30% too narrow, by our tests."], "caution": "Some of these results are doubtful; see the notes after them.", "structure": {"cell": {"a": 7.098, "c": 25.669}, "sites": [["Ca", "9b", 0.1509, 0.8491, 0], ["Ca", "9b", 0.1728, 0.8272, 0.7697], ["Ca", "9b", 0.1739, 0.8261, 0.5475], ["Si", "3a", 0, 0, 0.2243], ["Si", "3a", 0, 0, 0.44], ["Si", "3a", 0, 0, 0.6598], ["O", "3a", 0, 0, 0.0568], ["O", "3a", 0, 0, 0.2891], ["O", "3a", 0, 0, 0.5028], ["O", "3a", 0, 0, 0.5968], ["O", "3a", 0, 0, 0.8099], ["O", "3a", 0, 0, 0.938], ["O", "9b", 0.1249, 0.8751, 0.6805], ["O", "9b", 0.2081, 0.7919, 0.0865], ["O", "9b", 0.2084, 0.7916, 0.8685]], "relaxed_in": "r²SCAN", "starting_structure": "a calculated one from the Materials Project"}, "values": {"powder_d_pm_per_V": 0.37, "largest_d_with_pump_and_harmonic_polarised_alike_pm_per_V": 0.55, "light_polarised_for_that_d": "at θ = 75° from z and φ = −30° from x", "d_pm_per_V": {"d22": -0.48, "d33": 0.21, "d31": -0.17}, "refractive_indices_for_light_polarised": {"across c": 1.742, "along c": 1.738}, "miller_ratio_pm_per_V": 0.044}, "measured": ["Measured: refractive index 1.722 (hexagonal, at 589 nm, in the basal plane).", "Measured: refractive index 1.718 (hatrurite, at 589 nm, along c).", "Measured: refractive index 1.723 (hatrurite, at 589 nm, in the basal plane).", "Measured: refractive index 1.716 (hexagonal, at 589 nm, along c)."], "ground_state": {"method": "r²SCAN", "program": "dft", "energy_above_hull_meV_per_atom": 64, "magnetic_order": "none"}, "notes_on_the_results": {"notes": ["A vibration at Γ is imaginary, at 58i cm⁻¹, so in r²SCAN the crystal would distort, unless zero-point motion or heat holds it. The values are for the structure as it stands.", "The remaining notes are on the crystal's structure and ground state.", "Another structure of this formula, one from the Materials Project in space group P-1, lies 49 meV per atom below the crystal."]}, "run_times": {"this_property": ["r²SCAN DFPT Raman tensors and χ⁽²⁾ with their ground state (27 atoms, 3×3×3 k-mesh, further k-points of its own for the field's response): 70 s on 16 vCPUs (AMD EPYC)."]}}